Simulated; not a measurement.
{"formula": "KCrUO6", "space_group": "P2_1/c", "property": "refractive index and optical absorption", "method": {"name": "r²SCAN+U by independent particles, moved to HSE06's gap, without excitons, local fields, phonons or spin–orbit coupling", "program": "dft", "known_error": "We have no test on magnets, and in our tests on 54 other crystals with direct gaps over 1.2 eV, it missed the refractive index measured below the gap by 3% on average."}, "notes": ["Spin–orbit coupling, which is left out, narrows the band gap by an estimated 0.16 eV, and may move the onsets by as much.", "The onsets share the error of HSE06's gap. In our tests on 44 magnetic insulators of 3d metals, HSE06 missed the measured gap, mostly an edge of absorption, by 0.7 eV on average, and was usually too wide.", "Coordinates of k are in the reciprocal axes of the conventional cell.", "The remaining notes are on the crystal's structure and ground state.", "In our tests on oxides, the gap in r²SCAN with a U missed measured ones by 0.5 eV on average, and was about as often too wide as too narrow.", "With spin–orbit coupling a gap in r²SCAN+U is usually too narrow, so it needn't be nearer the real one than the gap without.", "r²SCAN+U can choose the wrong magnetic order, or give one to a crystal that really has none."], "caution": "The crystal's structure or ground state is in some doubt; see the notes after the results.", "structure": {"cell": {"a": 6.632, "b": 8.313, "c": 10.479, "beta": 103.58}, "sites": [["K", "4e", 0.037, 0.2235, 0.3438], ["Cr", "4e", 0.378, 0.642, 0.9478], ["U", "4e", 0.4852, 0.0207, 0.1776], ["O", "4e", 0.1403, 0.6295, 0.9461], ["O", "4e", 0.2117, 0.0667, 0.1292], ["O", "4e", 0.2412, 0.0251, 0.768], ["O", "4e", 0.4078, 0.709, 0.7876], ["O", "4e", 0.4543, 0.0624, 0.3968], ["O", "4e", 0.4658, 0.6587, 0.5074]], "relaxed_in": "r²SCAN+U (U = 1 eV on Cr and 1 eV on uranium)", "starting_structure": "a measured one from the Crystallography Open Database"}, "values": {"refractive_index_at_long_wavelengths": 1.95, "electronic_permittivity": 3.8, "refractive_index_at_589_nm": 2.01, "refractive_index_at_589_nm_by_polarisation": {"nearly perpendicular to the ab plane": 1.96, "along b": 2.0, "at 5° from a": 2.06}, "birefringence_at_long_wavelengths": 0.113, "birefringence_at_589_nm": 0.101, "abbe_number": 20, "onset_of_direct_absorption_at_1_per_μm_eV": 3.51, "onset_above_band_gap_eV": 0.0, "onset_of_direct_absorption_at_10_per_μm_eV": 4.51, "direct_absorption_at_589_nm_per_μm": 0, "efficiency_of_an_ideal_solar_cell_0.5_μm_thick_by_direct_absorption_percent": 1.2}, "ground_state": {"method": "r²SCAN+U", "program": "dft", "energy_above_hull_meV_per_atom": 0, "magnetic_order": "antiferromagnetic"}, "notes_on_the_results": {"notes": ["Every transition is moved up by 1.57 eV, which makes the least direct gap 3.51 eV, as in HSE06. That is also its band gap.", "The transition across r²SCAN+U's least direct gap, at a point near k = (0.17, 0.37, −0.33), is weak: its Kane energy 2|p|²/m is 0.02 eV, as a mean over polarisations. No transition at that point up to 3.0 eV higher has a mean Kane energy of 1 eV.", "The polarisations' onsets lie close together: their spread, from where one reaches 1 per μm to where all do, is 0.04 eV.", "Up to 11 eV, the mean ε₂, smoothed, has peaks of 3.2 at 5.3 eV and 3.8 at 8.9 eV.", "In a magnet one shift for all transitions is crude, and those within an ion's own shell, which colour many such crystals, are missing. If p, d or f levels of uranium form a band edge, spin–orbit coupling mixes them, which can brighten a weak or forbidden transition, though not one that parity forbids. r²SCAN+U misplaces the f levels of uranium, so the transitions from or to them are unreliable.", "A uranyl group also absorbs light from about 2.5 eV (Skrodzki et al., 2018, Sci. Rep. 8, 11629), by an excitation within the group, which a band gap leaves out.", "The remaining notes are on the crystal's structure and ground state.", "The ground state's band edges weren't searched for again with spin–orbit coupling, so its gap with that may be too wide."]}, "run_times": {"this_property": ["HSE06 single point with band energies (36 atoms, 18 k-points, bands at 9 k-points, spin-polarised): 16 min on 32 vCPUs (AMD EPYC).", "r²SCAN+U single point with independent-particle optics, 2 runs (36 atoms, 72 k-points, spin-polarised): 3.6 min (1 k-point for the optics, 121 empty bands) and 91 min (184 empty bands) on 16 vCPUs (AMD EPYC).", "Together these used 34 vCPU-hours."]}}